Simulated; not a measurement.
{"formula": "BeZnGe2As4", "space_group": "I-4", "property": "point defect", "of": {"defect": "Li on Zn's site"}, "method": {"name": "DD-RSH-CAM supercell at one k-point, with the atoms held where r²SCAN left them after a search in PBEsol, and corrected for its size", "program": "VASP 6.6.1, with our DFT code for the band gap and the permittivities, and pydefect 0.10.1 for the correction", "known_error": "Four deep acceptors' levels were 0.4 to 1.2 eV deeper than measured."}, "notes": ["Charges from +1 to −1 were calculated, in a supercell of 48 atoms whose images lie 10.3 Å apart. There, at one mean-value k-point, away from Γ, VASP relaxed eight defect structures with PBEsol, and then, with r²SCAN, the best at each charge that the defect held. A relaxation stops, often at its first step in the second functional, once it is predicted to gain under 4 meV more in the first or 8 meV in the second, and that gain is counted. One that runs out of steps may have up to 50 meV left. The size correction (after Kumagai and Oba) uses a static permittivity of 13.4 to 13.7 by axis.", "Only the nearest neighbours are listed, so longer bonds may be left out.", "A shallow level's depth isn't the hybrid's own, since the model takes its mass and permittivity from the study in r²SCAN."], "caution": "Some of these results are doubtful; see the notes after them.", "structure": {"cell": {"a": 5.53, "c": 11.049}, "sites": [["Be", "2a", 0, 0, 0], ["Zn", "2c", 0, 0.5, 0.25], ["Ge", "2b", 0, 0, 0.5], ["Ge", "2d", 0, 0.5, 0.75], ["As", "8g", 0.2363, 0.2369, 0.12]], "relaxed_in": "r²SCAN", "starting_structure": "a calculated one from the Open Quantum Materials Database"}, "values": {"host_band_gap_eV": 1.34, "stable_charges": [0, -1], "transition_levels": [{"charges": "0/-1", "above_valence_band_eV": 0.03, "below_conduction_band_eV": 1.31, "kind": "shallow acceptor"}]}, "ground_state": {"method": "r²SCAN", "program": "our DFT code", "energy_above_hull_meV_per_atom": 9, "magnetic_order": "none"}, "notes_on_the_results": {"notes": ["VASP then ran DD-RSH-CAM on two of the defect's structures and on the perfect cell, with the atoms held. Those are the states that were stable in r²SCAN or might become so, and the hybrid hasn't tested any other charge. The valence-band top is the perfect cell's highest level, moved by r²SCAN's step from its k-point to the true top, and the gap of 1.3 eV is DD-RSH-CAM's by our DFT code. DD-RSH-CAM's share of exact exchange falls from 100% at short range to 8% at long range, which is the inverse of the crystal's electronic permittivity, and is half way between at 0.4 Å.", "As the Fermi level rises through the gap, the defect's charge goes from 0 to −1. (0/−1) is shallow: no deeper state of its hole was found, and a hydrogen-like model with a calculated band mass of 0.35 free-electron masses binds it by roughly 0.026 eV. No positive state was found to be stable in the gap.", "Counting from the valence-band top, the study from r²SCAN's energies, in HSE06's gap of 1.3 eV, has (0/−1) shallow, about 0.026 eV from the valence-band top by a hydrogen-like model.", "At a charge of −1, it has 4 As at 2.41 Å, where Zn had 4 As at 2.43 Å.", "In DD-RSH-CAM some of the charge is in a band at a charge of 0, so that state is left out.", "These further numbers aren't settled. A state at a charge of 0 isn't counted, since some of the charge is in a band. If it is counted, then by DD-RSH-CAM's own states, at 0 and −1, (0/−1) lies 0.17 eV above the valence-band top. The energy of so spread a hole depends on the cell. At its one k-point, the perfect crystal's highest filled level lies 0.20 eV below the valence-band top, and the hole gains up to 0.16 eV by exchange with itself.", "The remaining notes are on the crystal's structure and ground state.", "At its size, the gap in r²SCAN is typically 20 to 40% too narrow, by our tests, and can be under half the real one."]}, "run_times": {"this_property": ["Our DFT code, r²SCAN DFPT permittivity and Born charges with their ground state (8 atoms, 128 k-points, 432-point k-mesh for the density and further k-points of its own for the field's response): 1.9 min on 16 vCPUs (AMD EPYC).", "Our DFT code, RPA@r²SCAN dielectric matrix at one q-point with its ground state (8 atoms, 4 k-points, 705 empty bands, 150 eV screening cutoff): 12 s on 16 vCPUs (AMD EPYC).", "Our DFT code, DD-RSH-CAM single point (8 atoms, 5×5×5 k-mesh): 61 s on 16 vCPUs (AMD EPYC).", "Our DFT code, DD-RSH-CAM's screened stand-in single point with band energies (8 atoms, 5×5×5 k-mesh, bands at 3 k-points): 1.7 min on 16 vCPUs (AMD EPYC).", "Our DFT code, r²SCAN single point (8 atoms, 4×4×4 k-mesh): 8 s on 4 vCPUs (AMD EPYC).", "Our DFT code, HSE06 single point with band energies (8 atoms, 5×5×5 k-mesh, bands at 3 k-points): 98 s on 16 vCPUs (AMD EPYC).", "Our DFT code, r²SCAN single point with band energies (8 atoms, 128 k-points, bands at 4 k-points): 11 s on 4 vCPUs (AMD EPYC).", "Our DFT code, r²SCAN DFPT Γ-point phonons, permittivity and Born charges with their ground state (8 atoms, 128 k-points, 432-point k-mesh for the density and further k-points of its own for the field's response): 2.1 min on 16 vCPUs (AMD EPYC).", "pydefect, finite-size charge corrections, 8 runs: 2 to 3 s each on 4 vCPUs (AMD EPYC), summing to 21 s.", "Its runs, timed or not, include those on the perfect crystal, and the semilocal search for the defect's structures."]}}